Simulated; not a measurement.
{"formula": "Pu5Ir3", "space_group": "I4/mcm", "property": "Mössbauer parameters", "of": {"nucleus": "193Ir"}, "method": {"name": "r²SCAN", "program": "dft", "known_error": "These runs use the DFT code's usual PAW data, as the ground state did."}, "notes": ["The hyperfine field rests on the calculated magnetic order, leaves out its orbital and dipolar parts, which can be as large, and isn't given as a value. It has hardly been tested at this nucleus, and may be several times off.", "Spin–orbit coupling is left out, which can move the gradients at and beside Pu and Ir. In our tests it moved some heavy elements' by next to nothing, and Bi's in Bi₂Se₃ by over half.", "The gradients are those of the magnetic state, whose order, uneven filling of the orbitals or slight distortion can give a site a gradient or an asymmetry that the structure's symmetry forbids.", "The remaining notes are on the crystal's structure and ground state.", "A partly filled 5f shell has several states in r²SCAN, and a calculation can end in one that is up to 0.1 eV per atom above the lowest, with another gap and another ranking of the magnetic orders. In our tests, r²SCAN's volumes for metals with moments on plutonium ran from 6% too small to 10% too large.", "The ground state's moments on plutonium are the spins alone, without the orbital moments that spin–orbit coupling brings. The real moments on plutonium, and their order, may be quite different, and in many such metals they vanish.", "DFT can miss strong correlation in the 5f bands of plutonium, so the real states at the Fermi level may be quite different.", "r²SCAN can give a metal moments that are too large, or that the real one lacks, and can choose the wrong order."], "structure": {"cell": {"a": 10.912, "c": 6.025}, "sites": [["Pu", "4b", 0, 0.5, 0.25], ["Pu", "16k", 0.0865, 0.2173, 0], ["Ir", "4a", 0, 0, 0.25], ["Ir", "8h", 0.155, 0.655, 0]], "relaxed_in": "r²SCAN", "starting_structure": "a measured one from the Crystallography Open Database"}, "values": {"sites": {"Ir1": {"isomer_shift_mm_per_s": 2.15, "quadrupole_splitting_mm_per_s": -3.41, "Vzz_1e21_V_per_m2": -22.1, "asymmetry": 0, "Vzz_axis": "along c (towards a neighbouring Ir)", "contact_hyperfine_field_T": null}, "Ir2": {"isomer_shift_mm_per_s": 2.56, "quadrupole_splitting_mm_per_s": -4.88, "Vzz_1e21_V_per_m2": -29.4, "asymmetry": 0.69, "Vzz_axis": "along c", "contact_hyperfine_field_T": null}}, "mean_isomer_shift_mm_per_s": 2.42}, "ground_state": {"method": "r²SCAN", "program": "dft", "energy_above_hull_meV_per_atom": 0, "magnetic_order": "antiferromagnetic"}, "notes_on_the_results": {"notes": ["The parameters are for atoms at rest. Velocities are for the γ ray of 73 keV. The splitting has the sign of eQVzz, for the ground level's tabulated quadrupole moment Q of +751 mb (Stone, IAEA, INDC(NDS)-0833, 2021). A site's number counts its element's sites in the structure's order.", "At Ir1 the calculation gives a contact hyperfine field of zero.", "At Ir2 the calculation gives a contact hyperfine field of size 34.4 T.", "By Löwdin's projections in the DFT code, Ir1's d orbitals hold 7.92 electrons, and dxy + dx²−y² − (dxz + dyz)/2 − dz² is +0.13, with z along the axis of Vzz; Ir2's d orbitals hold 7.90 electrons, and dxy + dx²−y² − (dxz + dyz)/2 − dz² is −0.02, with z along the axis of Vzz. These counts move charge from anions to cations, so they compare only between sites with like neighbours, and to about 0.03 electron. A positive imbalance makes Vzz more positive, but uneven p orbitals, which aren't counted, often outweigh it.", "The isomer shift is against Ir metal, from the density at the nucleus by a straight line that is fitted to the measured shifts of 7 sites. So few sites make the known error itself unsure, and five of them are complex ions, which we calculated in salts of our own choice."]}, "run_times": {"this_property": ["r²SCAN single point with electric field gradients (32 atoms, 160 k-points, spin-polarised): 2.2 min on 16 vCPUs (Intel Xeon).", "r²SCAN single point with electric field gradients on a coarser k-mesh as a check (32 atoms, 72 k-points, spin-polarised): 5.0 min on 16 vCPUs (Intel Xeon).", "r²SCAN single point (32 atoms, 160 k-points, spin-polarised): 8.5 min on 16 vCPUs (AMD EPYC).", "Together these used 4.2 vCPU-hours."]}}